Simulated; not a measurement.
{"property": "migration barrier of a dopant or an impurity", "host": "Co", "host_structure": "hcp", "guest": "Cr", "defect": "Cr on a site of Co, paired with a vacancy of Co", "definition": "The highest point of the lowest path that was found on which the guest can travel without end in at least one direction, counted from the defect's lowest form (a form is a relaxed local minimum). As for diffusion in equilibrium, the path needn't pass through that form, though a guest that starts there has to get out of it first. Only paths on which the vacancy stays within 3.5 Å of the guest's site count, so the path has any way that the vacancy needs round the guest as well as their exchange. It leaves out the energy to form the vacancy.", "method": "Plane-wave PAW DFT in our DFT code, on the host's r²SCAN lattice, with the supercell fixed and all atoms free. Forms were relaxed from many starts and joined by climbing-image elastic bands, in r²SCAN at 420 eV, in 96 sites with 2×2×2 k-points. In all it took 37 relaxations and 23 bands in r²SCAN. r²SCAN's barrier is from single points on the deciding structures, at 520 eV with 5×5×4 k-points. The moments were free, from one start in which none was reversed. There is no zero-point, thermal, spin–orbit or added dispersion term.", "known_errors": "r²SCAN missed 10 measured activation energies of solutes in Cu and Al by 0.23 eV on average (at worst 0.56 too low). No other host was checked. The search can miss a lower form or path. A second one, with other random starts and twice the effort, moved 3 of 97 barriers by over 0.1 eV. VASP, on the same structures, came within 0.02 eV of 18 r²SCAN barriers of closed-shell defects in hosts with a gap, on average, and 0.11 at worst.", "doubts": ["In r²SCAN this host's supercell distorts by itself, as its close-packed layers shift by about 0.02 Å into pairs, which gains about 0.3 eV. That is probably the functional's error. The resting form and the saddle needn't keep the same amount of it, so the barrier and any activation energy may be off by a part of that gain.", "Some of these results are doubtful; see the notes after them."], "migration_barrier_eV": {"r2SCAN": null}, "why_null": {"r2SCAN": "The final single points moved r²SCAN's barrier by over 0.4 eV, so its structures or electronic states aren't settled."}, "path": {"about": "Structures and energies here are r²SCAN's as relaxed, before the final single points, and energies count from form A. A letter stands for all of a form's copies by symmetry, and a hop may be taken either way. Up to five of the lowest forms are listed, with those on the path. Other atoms than those named may lie well off their sites. A hop's end can differ from its form's energy, since with few k-points the copies do, and since nearly alike structures count as one form.", "forms": {"A": {"r2SCAN_energy_eV": 0.0, "is": "Cr on a site of Co, with a site of Co empty 3.5 Å from its own. Nearest to the guest are 12 Co at 2.47 to 2.50 Å."}, "B": {"r2SCAN_energy_eV": -0.07, "is": "Cr on a site of Co, with a site of Co empty 2.5 Å from its own. Nearest to the guest are 11 Co at 2.45 to 2.55 Å."}, "C": {"r2SCAN_energy_eV": -0.07, "is": "Cr on a site of Co, with a site of Co empty 2.5 Å from its own. Nearest to the guest are 11 Co at 2.44 to 2.56 Å."}, "D": {"r2SCAN_energy_eV": 0.64, "is": "Cr 0.3 Å from a site of Co, with a site of Co empty 2.5 Å from its own. Nearest to the guest are 11 Co at 2.44 to 2.68 Å."}, "E": {"r2SCAN_energy_eV": 0.64, "is": "Cr on a site of Co, with a site of Co empty 2.5 Å from its own. Nearest to the guest are 11 Co at 2.42 to 2.63 Å."}}, "hops": [{"hop": 1, "between": ["B", "A"], "largest_moves": "Co by 2.4 Å", "r2SCAN_energies_along_it_eV": [0.7, 0.06, 0.47, 0.63, 0.45, 0.1, 0.04]}, {"hop": 2, "between": ["C", "A"], "largest_moves": "Co by 2.4 Å", "r2SCAN_energies_along_it_eV": [0.69, 0.06, 0.46, 0.72, 0.52, 0.18, 0.0], "is_the_highest": true, "its_moments_or_occupations_change_on_the_way": true}, {"hop": 3, "between": ["D", "D"], "largest_moves": "Cr by 1.8 Å", "r2SCAN_energies_along_it_eV": [0.64, 0.77, 0.82, 0.79, 0.68, 0.64]}], "a_sequence_of_hops_that_repeats": [1, 2, 3, 2, 1], "at_the_highest_saddle": "Nearest to the guest are 12 Co at 2.45 to 2.63 Å."}, "r2SCAN_as_relaxed_by_sites_in_the_supercell_eV": {"96": 0.89}, "structures": {"about": "The cells are the host's r²SCAN ones. The atoms are those within 4.5 Å of the guest, in Å from it, as r²SCAN relaxed them. The saddle needn't lie beside the lowest form.", "space_group": "P6_3/mmc (194)", "conventional_cell_ang": [[2.472, 0.0, 0.0], [-1.236, 2.141, 0.0], [0.0, 0.0, 4.018]], "supercell_ang": [[9.887, 0.0, 0.0], [-4.944, 8.563, 0.0], [0.0, 0.0, 12.053]], "lowest_form": ["Cr 0.00 0.00 0.00", "Co 0.02 1.45 -2.00", "Co -1.23 -0.72 -2.02", "Co 1.27 -0.71 -2.00", "Co -1.24 -0.72 2.03", "Co 1.26 -2.15 -0.02", "Co -1.26 -2.15 -0.02", "Co 2.49 0.03 0.03", "Co -2.49 0.00 -0.02", "Co 0.05 1.46 2.03", "Co 1.29 -0.70 2.03", "Co -1.24 2.17 -0.01", "Co 1.26 2.16 0.03", "Co -2.45 1.43 -2.00", "Co 0.02 -2.85 -2.00", "Co -2.45 1.43 2.02", "Co 0.01 -2.84 2.02", "Co 2.49 1.43 -2.05", "Co -0.01 0.01 4.02", "Co 0.01 0.01 -4.05", "Co 3.69 2.14 0.03", "Co -3.69 -0.71 -2.01", "Co 1.27 3.54 2.02", "Co 1.25 3.57 -1.98", "Co -2.46 -2.85 -2.01", "Co 3.70 -0.68 2.01", "Co 0.00 -4.27 -0.02", "Co -3.70 -0.71 2.02", "Co -1.22 3.57 -2.00", "Co -2.46 -2.85 2.02", "Co 3.72 -0.71 -1.98", "Co -3.71 -2.13 -0.02", "Co 3.71 -2.13 -0.01", "Co -1.22 3.57 2.02", "Co 2.49 -2.86 -2.00", "Co -3.71 2.15 -0.01", "Co 2.49 -2.85 2.02", "Co 0.00 4.30 -0.01"], "highest_saddle": ["Cr 0.00 0.00 0.00", "Co 1.23 -2.12 -0.04", "Co -1.27 -0.67 1.99", "Co 1.21 2.14 -0.02", "Co -1.30 -2.13 -0.08", "Co -0.03 1.46 -2.03", "Co 2.50 -0.01 -0.16", "Co -1.27 -0.70 -2.05", "Co -2.52 0.03 -0.06", "Co 1.21 -0.70 -2.10", "Co -0.22 1.58 1.96", "Co -1.31 2.19 -0.10", "Co 1.68 0.38 1.98", "Co 0.00 -2.76 1.94", "Co -0.01 -2.84 -2.04", "Co 2.44 1.44 -2.10", "Co -2.51 1.44 -2.07", "Co -2.59 1.46 1.96", "Co -0.02 0.03 3.93", "Co -0.04 0.04 -4.10", "Co 2.42 -2.76 1.95", "Co 3.63 2.14 -0.01", "Co 1.22 3.52 1.96", "Co -0.06 -4.25 -0.07", "Co -2.47 -2.86 1.97", "Co -3.72 -0.72 1.96", "Co 3.70 -2.13 -0.08", "Co 2.45 -2.83 -2.04", "Co 3.72 -0.72 1.96", "Co 1.21 3.57 -2.03", "Co -0.04 4.29 -0.06", "Co -3.74 -2.13 -0.07", "Co -3.72 -0.71 -2.05", "Co -2.48 -2.85 -2.08", "Co 3.71 -0.72 -2.08", "Co -1.27 3.59 -2.07", "Co -3.77 2.17 -0.07", "Co -1.32 3.66 1.96"]}, "notes_on_the_results": {"doubts": ["The final single points moved r²SCAN's barrier by +0.54 eV, so it depends on the k-points, or on which electronic state a run finds."]}, "warnings_in_any_run_including_those_set_aside": {"cutoff_below_recommended": "The cutoff of 420 eV is below the recommended 500 eV.", "changed_order": "The magnetic order differs from the initial order or from that of an earlier SCF run.", "neb_electronic_states": "The barrier may be based on energies from two different electronic states.", "neb_end_point": "The last end point is at least 0.620 eV higher than another geometry on the same side of the energy maximum, so the barrier from this end point is underestimated.", "changed_spin": "The magnetic moment of an atom or the cell changed by 1.2 Bohr magnetons between two SCF runs."}, "run_times": ["a stretch of the search, which is many r²SCAN relaxations and elastic bands, in our DFT code, 5 runs (95 atoms): 6,012 to 7,036 s each on 32 vCPUs (AMD EPYC).", "r²SCAN single point, at the higher cutoff and on the finer mesh, in our DFT code, 5 runs (95 atoms): 581 to 2,320 s each on 16 vCPUs (AMD EPYC).", "r²SCAN single point, at the higher cutoff and on the finer mesh, in our DFT code, 5 runs (95 atoms): 523 to 1,596 s each on 32 vCPUs (AMD EPYC).", "r²SCAN relaxation and single point of a cell without the pair, in our DFT code, 3 runs (95 to 96 atoms): 657 to 1,121 s each on 16 vCPUs (AMD EPYC).", "r²SCAN relaxation and single point of a cell without the pair, in our DFT code, 3 runs (95 to 96 atoms): 546 to 1,160 s each on 32 vCPUs (AMD EPYC)."]}